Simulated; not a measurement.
{"material": "amorphous SiO₂/largely crystalline HfO₂ with an oxide layer of 75% Ce and 25% Ac", "family": "dipole layers between amorphous silica and largely crystalline hafnia", "design": {"dopant": "Ac", "codopant": "Ce", "share": 75}, "added_cations_1e14_per_cm2": {"Ac": 1.81, "Ce": 5.44}, "method": "Learned potentials made this structure. NEP89 quenched the two films, and PET-MAD relaxed them, and then, with every mass set to 25 u, melted the middle of the stack at 5000 K, held it at 3200 K for 4.5 ps, cooled it to 1400 K in 9 ps and then to 100 K, and relaxed it. r²SCAN at 500 eV (PAW, Γ point, dipole correction) then relaxed it for up to 12 steps, towards 0.12 eV/Å. Atoms tagged 0 stayed where the potentials put them, and those tagged 2 moved as one body. The undoped stacks' and crystalline oxides' values were calculated beforehand in the DFT code, with the same PAW files. A threshold shift is the vacuum step of a blank, which is the same stack with a layer of HfO₂, less this stack's.", "check_against_measurements": "This method missed its check: for six elements, differences between mean shifts were 0.32 V off, where 0.25 was allowed and predicting no change gives 0.44. That supports a large change's direction, and not its size. The other quantities are unchecked. No measured shift was compared for Ac. No measured shift was compared for Ce.", "limits": "There is no silicon channel, gate metal or fixed charge, and the layer was put at the interface by hand. The potentials have no explicit long-range electrostatics. PET-MAD's energies favour large dipoles more than r²SCAN's do, so it probably exaggerates differences between layers. The slab's free faces can set its gap. The melt's height is fixed by an assumed volume for each oxide, which the added thickness mostly repeats.", "note": "This is one small glass. Its step scatters from glass to glass by 0.6 to 1.2 V, depending on the layer, so only the mean of many is a prediction. A state's shares are as the DFT code divides it among the atoms, and another division would give other shares.", "zero_of_the_shifts": "The blank only adds HfO₂ to HfO₂, which should shift nothing, yet its vacuum step lies 0.26 ± 0.05 V from that of the stack with no layer, for an unknown cause. So the zero of these shifts is unsure by about that much, and those from the blank were mostly more negative than the measured ones.", "threshold_shift_of_all_cells_V": {"mean": -0.595, "standard_error": 0.069, "cells": 121, "mean_from_the_stack_with_no_layer": -0.328}, "r2SCAN": {"vacuum_step_hafnia_less_silica_eV": -1.278, "slab_gap_eV": 1.434, "highest_filled_state_shares": {"O": 0.93, "Si": 0.01, "Hf": 0.03, "Ce": 0.02, "Ac": 0.01}, "lowest_empty_state_shares": {"O": 0.03, "Si": 0.0, "Hf": 0.0, "Ce": 0.97, "Ac": 0.0}, "threshold_shift_V": -0.306, "largest_force_left_eV_per_angstrom": 1.063, "dopants": {"Ac": {"effective_coordination_number": 5.36, "oxygen_bond_angstrom": 2.56, "share_of_its_oxygens_on_Si": 0.5, "share_of_its_oxygens_on_Hf": 0.38}, "Ce": {"effective_coordination_number": 4.24, "oxygen_bond_angstrom": 2.181, "share_of_its_oxygens_on_Si": 0.74, "share_of_its_oxygens_on_Hf": 0.13}}, "Si_O_Si_bridges": 37, "oxygens_on_one_Si": 22, "O_O_bonds": 0}, "structure_from_the_learned_potentials": {"cell_angstrom": [10.5, 10.5, 30.0], "elements": "O O Si O O O O Si O O O Si O O O Si O Si Si O O O O O O O Si O Si Si O O O Si O O Si O Si O Si O O O O Si O O Si O Si O O O O Si O O Si O O Si Si O O Si Si O Si Si O O O Hf O Hf O Hf Hf Hf Hf Hf O O O O O Hf O O O O O O O Hf O Hf O Hf O Hf O O Hf O Hf O Hf O O O Hf O O O O Hf O O O O O Hf O Hf Hf O O O Hf O Hf O O O O Hf O Hf O O O O O Ce O Ce O O O Ac O O O Ce O O O Ce O O Ce Ce Ac O O", "tags": "01110110011110011111010011011001010100000110011000001100011110110000110111122212122222121112121122212221112212111122212212121121121111112222212111111111111111111111111", "positions_angstrom": [[8.967, 6.445, 8.438], [5.139, 1.935, 18.482], [2.348, 5.855, 13.355], [4.894, 6.784, 10.058], [9.405, 0.626, 8.324], [7.766, 0.186, 10.189], [8.012, 2.116, 14.808], [9.169, 3.607, 6.569], [5.308, 5.463, 5.61], [7.455, 6.058, 15.713], [8.016, 9.582, 14.89], [7.401, 2.102, 13.333], [6.933, 0.762, 12.625], [7.286, 8.563, 8.202], [1.901, 3.538, 7.851], [0.531, 0.22, 12.294], [6.752, 3.368, 10.485], [2.045, 4.312, 9.261], [9.292, 10.421, 9.758], [2.688, 9.83, 10.04], [4.008, 9.13, 7.691], [3.644, 4.677, 9.379], [6.119, 5.39, 8.043], [0.86, 5.498, 9.112], [3.951, 0.933, 12.036], [4.679, 3.572, 15.724], [3.455, 10.267, 8.686], [0.416, 3.644, 17.143], [3.236, 10.051, 11.566], [6.698, 5.622, 6.491], [3.082, 10.198, 5.529], [10.429, 0.431, 10.798], [2.336, 0.606, 7.862], [9.169, 8.856, 14.017], [7.866, 4.524, 6.144], [0.984, 1.65, 12.879], [9.377, 0.523, 6.697], [7.292, 7.122, 6.135], [1.704, 3.716, 6.248], [3.676, 7.601, 5.395], [1.979, 0.696, 6.268], [10.317, 1.29, 16.062], [3.618, 0.387, 16.674], [3.804, 6.419, 7.575], [4.608, 0.813, 9.209], [4.971, 0.668, 17.426], [9.264, 4.628, 10.536], [8.884, 2.026, 6.245], [8.414, 7.812, 9.112], [9.402, 3.874, 8.154], [4.685, 5.792, 8.766], [0.396, 0.261, 6.12], [1.607, 3.469, 10.555], [7.626, 5.327, 12.29], [2.661, 4.949, 5.686], [9.754, 5.168, 9.059], [0.123, 4.007, 5.887], [4.378, 8.907, 11.632], [0.547, 2.744, 15.787], [8.524, 2.93, 12.363], [7.738, 7.321, 10.515], [7.172, 8.71, 6.568], [4.612, 7.312, 11.587], [9.888, 10.014, 13.157], [8.358, 9.813, 6.199], [4.127, 9.036, 6.074], [3.829, 6.07, 5.992], [2.122, 2.226, 5.692], [7.498, 6.932, 12.058], [7.913, 4.064, 11.311], [5.762, 9.239, 5.902], [9.592, 8.829, 9.496], [7.432, 3.034, 17.164], [7.485, 3.352, 19.123], [3.65, 6.982, 20.27], [3.877, 9.481, 23.07], [0.375, 5.6, 24.55], [2.124, 1.644, 24.173], [3.787, 3.281, 19.308], [7.372, 4.237, 23.08], [5.676, 5.902, 20.46], [2.125, 6.897, 24.178], [9.115, 5.647, 22.598], [7.377, 8.045, 24.605], [9.113, 0.396, 22.587], [0.375, 8.043, 24.6], [8.466, 7.736, 13.051], [0.374, 4.234, 23.075], [7.228, 1.796, 20.428], [5.344, 10.059, 18.71], [9.132, 4.59, 18.965], [5.628, 8.367, 22.789], [10.452, 3.81, 14.685], [2.124, 5.646, 22.594], [0.358, 4.482, 20.913], [0.29, 8.538, 19.084], [7.372, 2.792, 24.602], [7.374, 9.483, 23.07], [9.121, 3.121, 22.786], [9.147, 5.907, 20.479], [9.124, 8.367, 22.786], [0.373, 9.482, 23.071], [7.369, 0.35, 24.544], [0.371, 1.763, 20.694], [7.491, 8.448, 19.237], [0.333, 9.768, 20.914], [9.12, 1.646, 24.172], [5.623, 3.12, 22.788], [2.096, 0.588, 20.459], [5.626, 5.649, 22.596], [3.886, 4.521, 20.972], [0.965, 7.707, 17.429], [0.404, 3.223, 19.158], [5.614, 4.452, 19.03], [3.876, 0.347, 24.543], [2.126, 3.117, 22.783], [0.375, 2.79, 24.595], [9.141, 0.686, 20.444], [5.622, 0.397, 22.585], [3.875, 8.041, 24.6], [7.399, 4.533, 20.914], [2.125, 8.367, 22.786], [4.002, 8.063, 17.087], [5.626, 6.896, 24.183], [9.205, 9.878, 18.869], [5.52, 0.664, 20.504], [5.622, 1.643, 24.173], [4.622, 8.776, 14.581], [5.752, 7.417, 19.073], [0.366, 0.349, 24.543], [3.957, 8.507, 18.972], [7.364, 8.804, 17.278], [2.102, 5.772, 20.557], [0.533, 7.033, 20.44], [2.127, 9.576, 19.033], [10.256, 8.139, 14.954], [7.371, 5.6, 24.56], [9.123, 6.897, 24.182], [3.871, 2.789, 24.602], [3.875, 4.234, 23.077], [2.122, 0.394, 22.59], [6.188, 0.549, 16.382], [3.874, 5.599, 24.552], [3.939, 9.759, 20.909], [7.307, 9.789, 20.826], [6.109, 8.291, 15.687], [9.098, 7.27, 18.871], [3.754, 2.478, 14.211], [6.055, 3.05, 13.478], [0.874, 5.747, 12.633], [2.072, 2.338, 15.404], [2.35, 8.918, 15.563], [2.142, 2.038, 18.957], [5.959, 7.167, 12.482], [9.184, 2.028, 18.857], [6.711, 4.12, 15.492], [2.174, 6.563, 14.785], [2.184, 4.581, 18.973], [3.395, 6.575, 12.332], [8.349, 0.715, 16.536], [3.886, 1.844, 20.766], [1.885, 9.776, 12.47], [0.516, 3.682, 12.395], [5.996, 1.239, 10.733], [10.2, 6.078, 16.153], [7.451, 7.005, 20.781], [2.744, 4.234, 13.368]]}, "structure_after_r2SCAN": {"cell_angstrom": [10.5, 10.5, 30.0], "elements": "O O Si O O O O Si O O O Si O O O Si O Si Si O O O O O O O Si O Si Si O O O Si O O Si O Si O Si O O O O Si O O Si O Si O O O O Si O O Si O O Si Si O O Si Si O Si Si O O O Hf O Hf O Hf Hf Hf Hf Hf O O O O O Hf O O O O O O O Hf O Hf O Hf O Hf O O Hf O Hf O Hf O O O Hf O O O O Hf O O O O O Hf O Hf Hf O O O Hf O Hf O O O O Hf O Hf O O O O O Ce O Ce O O O Ac O O O Ce O O O Ce O O Ce Ce Ac O O", "tags": "01110110011110011111010011011001010100000110011000001100011110110000110111122212122222121112121122212221112212111122212212121121121111112222212111111111111111111111111", "positions_angstrom": [[8.967, 6.445, 8.438], [5.728, 1.342, 18.605], [2.558, 5.633, 13.338], [4.966, 6.797, 10.028], [9.405, 0.626, 8.324], [7.971, 0.12, 10.433], [8.222, 2.057, 14.879], [9.169, 3.607, 6.569], [5.308, 5.463, 5.61], [8.114, 5.288, 15.922], [8.324, 9.495, 14.692], [7.456, 2.413, 13.524], [6.502, 1.269, 12.866], [7.286, 8.563, 8.202], [1.901, 3.538, 7.851], [0.508, -0.054, 12.167], [6.907, 3.108, 10.388], [2.043, 4.31, 9.262], [9.409, 10.368, 9.732], [2.704, 9.775, 10.016], [4.008, 9.13, 7.691], [3.636, 4.704, 9.394], [6.119, 5.39, 8.043], [0.86, 5.498, 9.112], [3.95, 0.912, 11.95], [4.856, 2.819, 16.045], [3.455, 10.267, 8.686], [1.073, 2.832, 17.116], [3.252, 10.014, 11.529], [6.698, 5.622, 6.491], [3.082, 10.198, 5.529], [10.663, 0.353, 10.628], [2.336, 0.606, 7.862], [9.354, 8.526, 13.87], [7.866, 4.524, 6.144], [0.581, 1.345, 12.958], [9.377, 0.523, 6.697], [7.292, 7.122, 6.135], [1.704, 3.716, 6.248], [3.676, 7.601, 5.395], [1.979, 0.696, 6.268], [10.715, 0.746, 15.786], [4.055, -0.485, 17.353], [3.804, 6.419, 7.575], [4.608, 0.813, 9.209], [5.525, 0.086, 17.585], [9.323, 4.592, 10.532], [8.884, 2.026, 6.245], [8.414, 7.812, 9.112], [9.402, 3.874, 8.154], [4.685, 5.792, 8.766], [0.396, 0.261, 6.12], [1.656, 3.42, 10.543], [7.334, 5.248, 11.94], [2.661, 4.949, 5.686], [9.754, 5.168, 9.059], [0.123, 4.007, 5.887], [4.415, 8.897, 11.592], [1.08, 2.148, 15.649], [8.564, 3.024, 12.432], [7.801, 7.463, 10.582], [7.172, 8.71, 6.568], [4.612, 7.295, 11.548], [9.868, 9.381, 12.592], [8.358, 9.813, 6.199], [4.127, 9.036, 6.074], [3.829, 6.07, 5.992], [2.122, 2.226, 5.692], [7.434, 6.847, 12.027], [7.961, 3.973, 11.202], [5.762, 9.239, 5.902], [9.651, 8.793, 9.38], [7.862, 2.304, 17.319], [8.097, 2.769, 19.235], [4.121, 6.479, 20.049], [4.404, 8.963, 23.022], [0.903, 5.082, 24.502], [2.651, 1.127, 24.125], [4.322, 2.723, 19.297], [7.9, 3.719, 23.032], [6.175, 5.403, 20.35], [2.652, 6.379, 24.13], [9.642, 5.129, 22.55], [7.904, 7.527, 24.556], [9.64, -0.122, 22.539], [0.902, 7.525, 24.552], [8.385, 7.312, 13.267], [0.902, 3.716, 23.027], [7.809, 1.253, 20.526], [6.145, 9.453, 18.727], [9.681, 4.032, 18.944], [6.155, 7.849, 22.741], [11.009, 3.374, 14.712], [2.651, 5.128, 22.546], [0.896, 3.953, 20.888], [0.721, 8.006, 19.017], [7.9, 2.274, 24.554], [7.902, 8.965, 23.022], [9.648, 2.603, 22.738], [9.653, 5.409, 20.404], [9.651, 7.849, 22.738], [0.901, 8.964, 23.023], [7.896, -0.168, 24.496], [0.934, 1.206, 20.649], [7.935, 7.951, 19.069], [0.797, 9.224, 20.882], [9.648, 1.128, 24.124], [6.15, 2.602, 22.74], [2.653, 0.011, 20.412], [6.153, 5.131, 22.548], [4.449, 4.027, 20.909], [1.323, 7.386, 17.27], [0.974, 2.655, 19.127], [6.187, 3.934, 18.878], [4.403, -0.171, 24.495], [2.654, 2.599, 22.735], [0.902, 2.272, 24.547], [9.682, 0.109, 20.415], [6.149, -0.121, 22.536], [4.402, 7.524, 24.552], [7.89, 4.025, 20.887], [2.652, 7.849, 22.738], [4.55, 7.478, 16.889], [6.154, 6.378, 24.135], [9.65, 9.355, 18.791], [6.094, 0.118, 20.516], [6.15, 1.125, 24.125], [4.833, 9.012, 14.539], [6.236, 6.857, 18.938], [0.894, -0.168, 24.495], [4.482, 8.037, 18.751], [7.807, 8.261, 17.035], [2.625, 5.254, 20.497], [1.028, 6.471, 20.325], [2.582, 8.912, 19.105], [10.489, 7.901, 14.785], [7.899, 5.082, 24.512], [9.651, 6.379, 24.134], [4.399, 2.271, 24.554], [4.402, 3.716, 23.029], [2.649, -0.124, 22.542], [6.488, 0.074, 16.304], [4.402, 5.081, 24.504], [4.498, 9.244, 20.821], [7.849, 9.219, 20.806], [6.358, 8.248, 15.457], [9.551, 6.739, 18.787], [4.266, 2.33, 14.07], [6.331, 3.546, 13.933], [0.979, 5.461, 12.882], [2.531, 1.617, 15.063], [2.628, 8.689, 15.614], [2.719, 1.466, 18.953], [5.931, 7.203, 12.496], [9.727, 1.48, 18.868], [6.785, 3.834, 16.198], [2.545, 6.346, 14.768], [2.714, 4.016, 18.949], [3.386, 6.485, 12.198], [8.723, 0.41, 16.407], [4.435, 1.328, 20.786], [1.95, 9.694, 12.454], [0.634, 3.405, 12.438], [6.075, 1.087, 10.704], [10.607, 5.711, 15.9], [7.931, 6.49, 20.664], [3.092, 4.062, 13.337]]}, "run_times": ["melt and quench of 2 cells with the learned potential PET-MAD, 64 runs (167 atoms): 2,176 to 5,663 s each on 4 vCPUs (AMD EPYC, Intel Xeon).", "r²SCAN relaxation, 126 runs (167 atoms): 623 to 8,731 s each on 16 vCPUs (AMD EPYC, Intel Xeon).", "HSE06 single point, 4 runs (167 atoms): 1,169 to 1,828 s each on 16 vCPUs (AMD EPYC, Intel Xeon).", "r²SCAN relaxation, with no result as it passed its time limit: 21,604 s on 16 vCPUs (Intel Xeon)."]}